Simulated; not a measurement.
{"formula": "YPdTeO6", "space_group": "P-31c", "property": "electronic permittivity and Born charges", "method": {"name": "HSE06 perturbation theory, with the ions held, on the structure from r²SCAN, in its magnetic order and averaged over that order's domains", "program": "dft", "known_error": "In our tests of HSE06 on 15 magnetic insulators, beside four in which it gave no value or didn't finish, the electronic permittivity was typically 6% from the measured one, and no crystal's mean error was much over 10%, except in two compounds of Eu, whose values were 20 and 51% too high, but no tested crystal had a moment on a 4d or 5d metal."}, "notes": ["The indices and the reflectance, at normal incidence, hold well below the gap and above the vibrations, and the polarisability is by Clausius and Mossotti's relation. A single permittivity is a mean over directions, and the single index and the reflectance follow from the mean electronic permittivity. The principal indices are listed lowest first, and the birefringence is their spread.", "Tensors have x along a and y in the plane of a and b, and a Born tensor is that of the atom at its site's listed position, with a row for each direction of the field.", "The structure's stability wasn't tested in HSE06.", "The values leave out spin–orbit coupling.", "The remaining notes are on the crystal's structure and ground state.", "r²SCAN can choose the wrong magnetic order, or give one to a crystal that really has none."], "caution": "Some of these results are doubtful; see the notes after them.", "structure": {"cell": {"a": 5.25, "c": 9.664}, "sites": [["Y", "2b", 0, 0, 0], ["Pd", "2c", "1/3", "2/3", 0.25], ["Te", "2d", "2/3", "1/3", 0.25], ["O", "12i", 0.024, 0.3674, 0.6377]], "relaxed_in": "r²SCAN", "starting_structure": "a calculated one from the Alexandria database"}, "values": {"electronic_permittivity": 4.5, "refractive_index": 2.12, "principal_refractive_indices": [1.907, 2.22, 2.22], "birefringence": 0.313, "reflectance_below_the_gap": 0.129, "electronic_polarisability_Å3_per_formula_unit": 14.8, "electronic_permittivity_tensor": [[4.93, 0, 0], [0, 4.93, 0], [0, 0, 3.64]], "born_charges_e": [{"site": "Y", "mean": 4.4, "tensor": [[4.09, 0.25, 0], [-0.25, 4.09, 0], [0, 0, 5.03]]}, {"site": "Pd", "mean": 2.71, "tensor": [[3.29, 0, 0], [0, 3.29, 0], [0, 0, 1.54]]}, {"site": "Te", "mean": 5.3, "tensor": [[6.26, 0, 0], [0, 6.26, 0], [0, 0, 3.37]]}, {"site": "O", "mean": -2.07, "tensor": [[-2.49, -0.31, 0.39], [-0.24, -2.06, -0.51], [0.42, -0.73, -1.66]]}]}, "ground_state": {"method": "r²SCAN", "program": "dft", "energy_above_hull_meV_per_atom": 16, "magnetic_order": "antiferromagnetic"}, "notes_on_the_results": {"notes": ["Where the gap without exact exchange is narrow or closed, as it is here, HSE06's electronic permittivity can be far off.", "The remaining notes are on the crystal's structure and ground state.", "A distortion to a lower symmetry strains the crystal by up to 1.9% and shifts atoms by up to 0.07 Å, which is averaged out in the structure that is given.", "Without a U, the gap in r²SCAN of a compound with moments on an open d shell can be several times too narrow."]}, "run_times": {"this_property": ["HSE06 single point (18 atoms, 40 k-points, spin-polarised): 54 s on 16 vCPUs (AMD EPYC).", "HSE06 DFPT permittivity and Born charges with their ground state (18 atoms, 40 k-points, further k-points of its own for the field's response, spin-polarised): 6.6 min on 32 vCPUs (AMD EPYC).", "Together these used 3.8 vCPU-hours."]}}